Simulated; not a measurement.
{"formula": "ZrRhSb", "space_group": "F-43m", "property": "self-trapping of a carrier as a small polaron", "of": {"carrier": "hole"}, "method": {"name": "r²SCAN supercell at one k-point, searched from several distortions in PBEsol, with the carrier's self-interaction avoided by taking its energy from an orbital of the distorted, neutral cell and its forces from a run with a twentieth of it", "program": "VASP 6.6.1, with our DFT code for the permittivities", "known_error": "In 34 cases in oxides and halides, of which only three were free holes, it agreed with measurement on whether a carrier traps itself."}, "notes": ["A starting distortion around a single atom was calculated for Zr, Rh and Sb. Much of the valence-band top lies on Rh.", "The values leave out spin–orbit coupling.", "The remaining notes are on the crystal's structure and ground state.", "The gap in r²SCAN is typically 20 to 30% too narrow, by our tests."], "structure": {"cell": {"a": 6.296}, "sites": [["Zr", "4a", 0, 0, 0], ["Rh", "4c", 0.25, 0.25, 0.25], ["Sb", "4b", 0.5, 0.5, 0.5]], "relaxed_in": "r²SCAN", "starting_structure": "a calculated one from the Materials Project"}, "values": {"trapping_energy_eV": 0.0}, "ground_state": {"method": "r²SCAN", "program": "our DFT code", "energy_above_hull_meV_per_atom": 0, "magnetic_order": "none"}, "notes_on_the_results": {"notes": ["The supercell has 48 atoms, and its images lie 10.9 Å apart. In that cell, at one mean-value k-point, away from Γ, VASP relaxed three starting distortions with PBEsol, in which none bound the hole, and then the likeliest of them with r²SCAN. In r²SCAN, at that k-point, the undistorted cell's highest filled orbital is 59% on Zr, 29% on Rh and 13% on Sb, counting only what lies within spheres about the atoms.", "No self-trapped hole was found. From the likeliest starting structure it spread too far to count as localised in both functionals, even when the forces that it exerts on the atoms were artificially increased. So the trapping energy is given as 0. A large polaron, wider than the cell, isn't ruled out."]}, "run_times": {"this_property": ["Our DFT code, r²SCAN single point (3 atoms, 5×5×5 k-mesh): 5 s on 4 vCPUs (Intel Xeon).", "Our DFT code, r²SCAN DFPT Γ-point phonons, permittivity and Born charges with their ground state (3 atoms, 6×6×6 k-mesh, further k-points of its own for the field's response): 19 s on 4 vCPUs (AMD EPYC)."]}}